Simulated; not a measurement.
{"formula": "MgCdSi2P4", "space_group": "I-4", "property": "point defect", "of": {"defect": "C on P's site"}, "method": {"name": "HSE06 supercell at one k-point, with the atoms held where r²SCAN left them after a search in PBEsol, and corrected for its size", "program": "VASP 6.6.1, with our DFT code for the band gap and the permittivities, and pydefect 0.10.1 for the correction", "known_error": "Only two deep acceptors' levels were checked, which were 0.06 and 0.13 eV deeper than measured; it binds localised holes less deeply than our study in r²SCAN, by up to 2 eV in the widest gaps."}, "notes": ["Charges from +1 to −1 were calculated, in a supercell of 48 atoms whose images lie 10.4 Å apart. There, at one mean-value k-point, away from Γ, VASP relaxed six defect structures with PBEsol, and then, with r²SCAN, the best at each charge that the defect held. A relaxation stops, often at its first step in the second functional, once it is predicted to gain under 4 meV more in the first or 8 meV in the second, and that gain is counted. One that runs out of steps may have up to 50 meV left. The size correction (after Kumagai and Oba) uses a static permittivity of 10.9 to 11.1 by axis.", "Only the nearest neighbours are listed, so longer bonds may be left out.", "The remaining notes are on the crystal's structure and ground state.", "The gap in r²SCAN is typically 20 to 30% too narrow, by our tests."], "values": {"host_band_gap_eV": 2.11, "stable_charges": [0, -1], "further_charges_may_be_stable": true, "transition_levels": [{"charges": "0/-1", "above_valence_band_eV": 0.29, "below_conduction_band_eV": 1.83}]}, "structure": {"cell": {"a": 5.702, "c": 10.355}, "sites": [["Mg", "2a", 0, 0, 0], ["Cd", "2c", 0, 0.5, 0.25], ["Si", "2b", 0, 0, 0.5], ["Si", "2d", 0, 0.5, 0.75], ["P", "8g", 0.2056, 0.253, 0.6231]], "relaxed_in": "r²SCAN", "starting_structure": "a calculated one from the Open Quantum Materials Database"}, "ground_state": {"method": "r²SCAN", "program": "our DFT code", "energy_above_hull_meV_per_atom": 0, "magnetic_order": "none"}, "notes_on_the_results": {"notes": ["VASP then ran HSE06 on three of the defect's structures and on the perfect cell, with the atoms held. Those are the states that were stable in r²SCAN or might become so, and the hybrid hasn't tested any other charge. The valence-band top is the perfect cell's highest level, moved by r²SCAN's step from its k-point to the true top, and the gap of 2.1 eV is HSE06's by our DFT code.", "As the Fermi level rises through the gap, the defect's charge goes from 0 to −1. (0/−1) lies 0.29 eV above the valence-band top and 1.83 eV below the conduction-band bottom. No positive state was found to be stable in the gap (but no starting structure put a second hole into the first one's distortion).", "Counting from the valence-band top, the study from r²SCAN's energies, in the same gap, has (0/−1) at 0.28 eV. That study's energy at a charge of 0 isn't plain r²SCAN's, whose self-interaction tends to spread a carrier. The trapped hole's energy is taken from its orbital, as calculated in the same structure without that carrier.", "At a charge of −1, it has 2 Si at 1.85 Å, 1 Mg at 2.21 Å and 1 Cd at 2.32 Å, where P had 2 Si at 2.25 Å, 1 Mg at 2.54 Å and 1 Cd at 2.57 Å. At a charge of 0, with one unpaired electron and 43% of the atoms' spin on one C, it has 2 Si at 1.87 Å, 1 Mg at 2.27 Å and 1 Cd at 2.50 Å, where P had 2 Si at 2.25 Å, 1 Mg at 2.54 Å and 1 Cd at 2.57 Å."]}, "run_times": {"this_property": ["Our DFT code, r²SCAN single point (8 atoms, 4×4×4 k-mesh): 4 s on 4 vCPUs (AMD EPYC 9R05).", "Our DFT code, HSE06 single point with band energies (8 atoms, 4×4×4 k-mesh, bands at 2 k-points): 31 s on 16 vCPUs (AMD EPYC).", "Our DFT code, r²SCAN single point with band energies (8 atoms, 5×5×5 k-mesh, bands at 4 k-points): 8 s on 4 vCPUs (Intel Xeon 6975P-C).", "Our DFT code, r²SCAN DFPT Γ-point phonons, permittivity and Born charges with their ground state (8 atoms, 5×5×5 k-mesh, further k-points of its own for the field's response): 2.2 min on 4 vCPUs (Intel Xeon Platinum 8488C).", "pydefect, finite-size charge corrections, 15 runs: 2 to 3 s each on 4 vCPUs, summing to 33 s.", "Its runs, timed or not, include those on the perfect crystal, and the semilocal search for the defect's structures."]}}